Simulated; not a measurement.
{"formula": "YCu", "space_group": "Pm-3m", "property": "relaxed structure and ground state", "method": {"name": "PBE", "program": "dft", "in_general": "The crystal is relaxed with density functional theory in a plane-wave PAW code, using PBE, a GGA functional, with spin. DFT starts from a learned potential's guess (PET-MAD or PET-OMat) where that lies near the starting structure, and from the starting structure too where the guess goes far. A few collinear magnetic orders are tried wherever a moment survives, and the relaxation keeps the starting symmetry unless such an order lowers it. All this is at 0 K, for perfectly ordered crystals, without zero-point energy, spin–orbit coupling, a Hubbard U or long-range dispersion forces."}, "structure": {"cell": {"a": 3.482}, "sites": [["Y", "1a", 0, 0, 0], ["Cu", "1b", 0.5, 0.5, 0.5]], "relaxed_in": "PBE", "starting_structure": "a calculated one from the Materials Project", "before_relaxation": {"space_group": "Pm-3m", "cell": {"a": 3.458}, "sites": [["Y", "1a", 0, 0, 0], ["Cu", "1b", 0.5, 0.5, 0.5]]}}, "values": {"volume_Å3_per_atom": 21.1, "density_g_per_cm3": 6.0, "formation_energy_eV_per_atom": -0.253, "band_gap_eV": 0.0, "magnetic_order": "none"}, "notes_on_the_results": {"notes": ["Relaxed YCu: space group Pm-3m, 2 atoms in the primitive cell, 21.10 Å³ per atom, 6.00 g/cm³", "Neighbours: Y has 8 Cu at 3.02 Å and 6 Y at 3.48 Å. Cu has 8 Y at 3.02 Å and 6 Cu at 3.48 Å.", "Formation energy: −0.253 eV per atom, from hcp Y (space group P6_3/mmc) and fcc Cu (space group Fm-3m).", "Magnetism: no moments. No lower state came from starting with parallel or opposed spins.", "Band gap (PBE): none, so it is a metal. The density of states at the Fermi level, averaged over about 0.1 eV, is 0.57 per eV per atom."]}, "run_times": {"this_calculation": ["PBE single point, 10 runs: from 4 s (2 atoms, 1,372 k-points, spin-polarised, light settings) to 20 s (4 atoms, 864 k-points, spin-polarised, light settings) on 4 vCPUs, summing to 61 s.", "PBE relaxation, 2 runs (2 atoms, 4 steps): 8 s (2,000 k-points) and 8 s (5,324 k-points) on 4 vCPUs (AMD EPYC).", "PBE single point with band energies (2 atoms, 11×11×11 k-mesh, bands at 176 k-points): 5 s on 4 vCPUs (AMD EPYC).", "Together these used 5.5 vCPU-minutes."]}}